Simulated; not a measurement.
{"formula": "C12H10O2", "space_group": "P2_1/c", "property": "relaxed structure and formation energy", "method": {"name": "r²SCAN+rVV10", "program": "dft", "known_error": "On molecular and organic crystals with hydrogen in our tests, none with a Hubbard U, it put 14 formation energies 0.1 eV per atom below their measured enthalpies, and made volumes 5% too small, on average. Its competing phases and elements may have used any of our builds. Put on one zero, their energies agreed within 0.13 meV per atom in nine of ten, but about one magnetic run in fifty ended in another state."}, "notes": ["A learned potential took the relaxation's first steps, and DFT finished it. No distortion of lower symmetry was looked for, except any that an order of spins or orbitals brings, so the crystal may be unstable against one.", "The hull is built from a list of measured and predicted phases of these elements, in the same method. Most of those were relaxed by a learned potential and then loosely by DFT, which in a few left the potential's cell as it was.", "The formation energy leaves out zero-point energy, which matters with so much hydrogen.", "The cohesive energy is relative to free atoms, and not to free molecules.", "An organic compound can lie far above the hull and still keep, since its bonds change only over high barriers.", "The groups are judged by their atoms' distances, and leave out bonds to metals.", "A label such as C1 counts that element's sites, in the structure's order.", "The formation energy is relative to graphite, H₂ molecules and O₂ molecules.", "Our list of phases has no other structure of this formula, so none was compared.", "In a crystal of molecules, the gap in r²SCAN+rVV10 was typically 35 to 45% narrower than by G₀W₀ in our tests."], "structure": {"cell": {"a": 9.013, "b": 5.828, "c": 9.207, "beta": 106.09}, "sites": [["C", "4e", 0.0209, 0.1882, 0.4136], ["C", "4e", 0.1286, 0.6191, 0.0881], ["C", "4e", 0.1491, 0.0714, 0.5009], ["C", "4e", 0.2596, 0.7367, 0.1774], ["C", "4e", 0.3204, 0.186, 0.9183], ["C", "4e", 0.3736, 0.6674, 0.7534], ["H", "4e", 0.0333, 0.1655, 0.8456], ["H", "4e", 0.2691, 0.2257, 0.7989], ["H", "4e", 0.2731, 0.0263, 0.9484], ["H", "4e", 0.4449, 0.1704, 0.9401], ["H", "4e", 0.4756, 0.584, 0.8194], ["O", "4e", 0.2967, 0.1292, 0.5109]], "relaxed_in": "r²SCAN+rVV10", "before_relaxation": {"source": "a measured one from the Crystallography Open Database", "space_group": "P2_1/c", "cell": {"a": 9.111, "b": 5.992, "c": 9.408, "beta": 106.71}, "sites": [["C", "4e", 0.0183, 0.1835, 0.4149], ["C", "4e", 0.129, 0.6139, 0.0862], ["C", "4e", 0.1471, 0.0713, 0.5009], ["C", "4e", 0.2617, 0.7299, 0.1756], ["C", "4e", 0.3159, 0.1901, 0.9191], ["C", "4e", 0.3723, 0.6756, 0.7506], ["H", "4e", 0.0288, 0.188, 0.8549], ["H", "4e", 0.2691, 0.225, 0.8134], ["H", "4e", 0.2737, 0.05, 0.9436], ["H", "4e", 0.4284, 0.177, 0.9392], ["H", "4e", 0.4603, 0.602, 0.809], ["O", "4e", 0.2945, 0.1292, 0.5109]]}}, "values": {"formation_energy_eV_per_atom": 0.04, "energy_above_hull_meV_per_atom": 387, "cohesive_energy_eV_per_atom": 5.03, "band_gap_eV": 2.54, "gap_is_direct": true, "least_direct_gap_eV": 2.54, "density_g_per_cm3": 1.33, "volume_Å3_per_atom": 9.68, "magnetic_order": "none", "covalent_groups_of_non_metals_per_formula_unit": {"C12H10O2": 1}, "dimensions_of_bonding": 0, "is_polar": false, "nearest_neighbours_Å": {"C–H": 1.07, "C–C": 1.21, "C–O": 1.35}, "neighbours": {"C1": "1 H at 1.08 Å and 2 C at 1.39 and 1.40 Å (C–C–C 121°)", "C2": "3 C (1 at 1.40 and 2 at 1.41 Å)", "C3": "1 O at 1.35 Å and 2 C at 1.39 and 1.41 Å", "C4": "2 C at 1.21 and 1.41 Å (178° apart)", "C5": "3 H at 1.09 Å and 1 O at 1.43 Å", "C6": "1 H at 1.07 Å and 1 C at 1.21 Å", "H1, H2, H3, H4 and H5": "1 C at 1.07 to 1.09 Å", "O": "2 C at 1.35 and 1.43 Å (117° apart)"}, "lowest_mixture_of_other_formulas": [{"formula": "C", "share_of_atoms": 0.438}, {"formula": "CH4", "space_group": "I-43m", "share_of_atoms": 0.312, "formation_energy_eV_per_atom": -0.258, "structure_is_from": "the Materials Project"}, {"formula": "H2O", "space_group": "R-3", "share_of_atoms": 0.25, "formation_energy_eV_per_atom": -1.067, "structure_is_from": "the Materials Project"}], "energy_above_that_mixture_meV_per_atom": 387}, "measured": ["Measured at 150 K: a = 9.111 Å, b = 5.992 Å, c = 9.408 Å and β = 106.71° (Bruce et al., Acta Crystallographica C, 2004; COD 2013791). The relaxed volume is 5.5% smaller. In the measured cell, the relaxed fractional coordinates put every atom but H within 0.06 Å of its measured place, and every H within 0.19 Å. A measured place of H is often rough, above all where it was found with X-rays, which hardly see H and put it too near the atom that it is bonded to.", "Measured: volume 10.25 Å³/atom (150 K, diffraction)."], "notes_on_the_results": {"notes": ["Its volume ends 6% smaller than in the measured structure from which it began. The calculation leaves out thermal and zero-point expansion.", "The strongest bonds, judged by their lengths, form separate C₁₂H₁₀O₂ groups, and the shortest contact between those is H–O at 2.22 Å. Between atoms other than H it is C–O at 3.16 Å.", "No moments survive from a start with parallel spins.", "The band gap is direct, at Γ."]}, "run_times": {"relaxation_and_ground_state": ["The learned potential PET-MAD, first guess at the structure, which DFT may not use (48 atoms): 19 s on 4 vCPUs (AMD EPYC).", "r²SCAN+rVV10 single point (48 atoms, 16 k-points, spin-polarised): 9 s on 16 vCPUs (AMD EPYC).", "r²SCAN+rVV10 relaxation, 3 runs (48 atoms): from 7 s (24 k-points, 2 steps) to 28 s (16 k-points, 14 steps) on 16 vCPUs (Intel Xeon), summing to 56 s.", "r²SCAN+rVV10 single point with band energies, 2 runs (48 atoms, 24 k-points): 8 s (bands at 5 k-points) and 27 s (bands at 61 k-points) on 16 vCPUs (Intel Xeon).", "Together these used 28 vCPU-minutes."]}}